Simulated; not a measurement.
{"formula": "CoIr3", "space_group": "C2/m", "property": "electric field gradients and quadrupole couplings", "method": {"name": "r²SCAN", "program": "dft", "known_error": "These runs use the DFT code's usual PAW data, as the ground state did."}, "notes": ["The gradients are for atoms at rest. Vzz is the tensor's principal value of largest size. A coupling is the size of eQVzz/h, for the isotope's tabulated quadrupole moment Q (Stone, IAEA, INDC(NDS)-0833, 2021). A site's number counts its element's sites in the structure's order.", "Spin–orbit coupling is left out, which can move the gradients at and beside Ir. In our tests it moved some heavy elements' by next to nothing, and Bi's in Bi₂Se₃ by over half.", "The remaining notes are on the crystal's structure and ground state.", "r²SCAN puts the magnetic metals Cr, Fe and Co too low in energy beside many of their compounds, so one that has been made can seem unstable, most of all where that element is among its competing phases.", "r²SCAN can give a metal moments that are too large, or that the real one lacks, and can choose the wrong order."], "caution": "Some of these results are doubtful; see the notes after them.", "values": {"sites": {"Co": {"Vzz_1e21_V_per_m2": -3.27, "asymmetry": 0.13, "isotope": "59Co", "quadrupole_coupling_size_MHz": 33.3, "highest_NQR_line_MHz": 7.12}, "Ir1": {"Vzz_1e21_V_per_m2": 7.1, "asymmetry": 0.13, "Vzz_axis": "at 32° to its shortest bond (to Ir)", "isotope": "191Ir", "quadrupole_coupling_size_MHz": 140, "highest_NQR_line_MHz": 70.3}, "Ir2": {"Vzz_1e21_V_per_m2": 2.65, "asymmetry": 0.26, "isotope": "191Ir", "quadrupole_coupling_size_MHz": 52.3, "highest_NQR_line_MHz": 26.4}}}, "structure": {"cell": {"a": 8.836, "b": 2.693, "c": 4.62, "beta": 100.29}, "sites": [["Co", "2a", 0, 0, 0], ["Ir", "2d", 0, 0.5, 0.5], ["Ir", "4i", 0.2507, 0, 0.7532]], "relaxed_in": "r²SCAN", "starting_structure": "a calculated one from the Alexandria database"}, "ground_state": {"method": "r²SCAN", "program": "dft", "energy_above_hull_meV_per_atom": 4, "magnetic_order": "antiferromagnetic"}, "notes_on_the_results": {"notes": ["At Ir2, a coarser mesh of k-points changes the gradient by 13%.", "By Löwdin's projections in the DFT code, Ir1's d orbitals hold 7.91 electrons, and dxy + dx²−y² − (dxz + dyz)/2 − dz² is +0.12, with z along the axis of Vzz; Ir2's d orbitals hold 7.90 electrons, and dxy + dx²−y² − (dxz + dyz)/2 − dz² is −0.09, with z along the axis of Vzz. These counts move charge from anions to cations, so they compare only between sites with like neighbours, and to about 0.03 electron. A positive imbalance makes Vzz more positive, but uneven p orbitals, which aren't counted, often outweigh it.", "The gradient at Ir1 and Ir2 is less sure than the known error says.", "At Co, a coarser mesh of k-points may change the gradient by up to a quarter, or by 0.04 × 10²¹ V/m² where it is small.", "The gradients are those of the magnetic state, whose order, uneven filling of the orbitals or slight distortion can give a site a gradient or an asymmetry that the structure's symmetry forbids. Where it makes a site's atoms differ, the largest is given. Vzz runs from −1.65 to +2.65 at Ir2. An NQR line leaves out the hyperfine field of that order, which would split it."]}, "run_times": {"this_property": ["r²SCAN single point with electric field gradients (16 atoms, 816 k-points, spin-polarised): 4.8 min on 16 vCPUs (Intel Xeon).", "r²SCAN single point with electric field gradients on a coarser k-mesh as a check (16 atoms, 432 k-points, spin-polarised): 1.7 min on 16 vCPUs (Intel Xeon).", "r²SCAN single point (16 atoms, 1,080 k-points, spin-polarised): 2.2 min on 16 vCPUs (AMD EPYC).", "Together these used 2.4 vCPU-hours."]}}